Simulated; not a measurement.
{"formula": "ErCuPb", "space_group": "P6_3mc", "property": "plasma frequency and Fermi velocity", "method": {"name": "r²SCAN", "program": "Our DFT code and BoltzTraP2 26.3.1", "known_error": "In our tests on 28 metals, its plasma frequencies missed the measured ones by 13% in the median and were mostly too high, most of all in the magnets Fe and FeSn, at 1.7 and 2.6 times the measured."}, "notes": ["BoltzTraP2 interpolated the bands from 308 irreducible k-points. The sums over the Fermi surface are at 300 K, without spin–orbit coupling. The plasma frequency is Drude's, unscreened. All electrons are taken to have one mean free path λ, which isn't calculated. Correlations that make electrons heavier are left out.", "The remaining notes are on the crystal's structure and ground state.", "A real form can lie above another if it is made at high pressure or temperature. DFT can also misrank two forms, as r²SCAN puts rutile above anatase, and hcp Co above bcc.", "Er is calculated as trivalent, with its 4f electrons held in the core, so their moment and levels are left out. Its PAW file is pslibrary's, regenerated with an added f projector that was set by agreement with VASP.", "The ground state's values with spin–orbit coupling are our DFT code's without it, plus the changes that VASP finds in r²SCAN, since our DFT code can't add it with our PAW files that hold 4f electrons in the core."], "values": {"plasma_frequency_eV": 2.13, "rms_fermi_velocity_1e5_m_per_s": 5.68, "resistivity_times_mean_free_path_1e-16_ohm_m2": 67.7, "lowest_plasma_frequency_eV": 1.44, "highest_plasma_frequency_eV": 2.4, "resistivity_times_mean_free_path_along_best_axis_1e-16_ohm_m2": 55.2, "resistivity_times_mean_free_path_along_worst_axis_1e-16_ohm_m2": 124}, "structure": {"cell": {"a": 4.544, "c": 7.307}, "sites": [["Er", "2a", 0, 0, 0], ["Cu", "2b", "1/3", "2/3", 0.1662], ["Pb", "2b", "1/3", "2/3", 0.7694]], "relaxed_in": "r²SCAN", "starting_structure": "a calculated one from the Materials Project"}, "ground_state": {"method": "r²SCAN", "program": "our DFT code", "energy_above_hull_meV_per_atom": 29, "magnetic_order_without_4f_moments": "none"}, "notes_on_the_results": {"notes": ["The plasma frequency is 2.40 eV in the ab plane and 1.44 along c, with a root mean square of 2.13. On their own k-mesh, these sums have 0.12 states per eV and atom at the Fermi level.", "The resistivity times λ is 55.2 × 10⁻¹⁶ Ω m² in the ab plane and 124 along c, with a harmonic mean of 67.7.", "The remaining notes are on the crystal's structure and ground state.", "The crystal lies 29 meV per atom above another structure of this formula, one built by analogy with a form of ErAuPb, in space group F-43m."]}, "run_times": {"this_property": ["Our DFT code, r²SCAN single point with band energies, 2 runs (6 atoms, 486 k-points): 19 s (bands at 56 k-points) and 26 s (bands at 135 k-points) on 4 vCPUs (AMD EPYC).", "Our DFT code, r²SCAN single point with band energies, 3 runs (6 atoms, 486 k-points): from 10 s (bands at 308 k-points) to 15 s (bands at 320 k-points) on 16 vCPUs (AMD EPYC), summing to 40 s.", "BoltzTraP2, band interpolation and Boltzmann transport, 3 runs (6 atoms, 4 bands): from 5 s (135 irreducible k-points) to 6 s (308 irreducible k-points) on 4 vCPUs (AMD EPYC), summing to 17 s.", "Together these used 15 vCPU-minutes."]}}